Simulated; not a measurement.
{"title": "The resistivity that dilute Rh adds to Nb", "method": "Plane-wave PAW DFT in our DFT code, at 570 eV with a Fermi–Dirac smearing of 0.1 eV. In a small cell of 64 sites, r²SCAN relaxed each defect from one or more shaken starts with no symmetry, and the lowest end was searched for lower electronic and magnetic states in each functional but LAK, which is run without spin, and only where r²SCAN finds no moment. A moment that gains under 0.01 eV is dropped. That form, and up to two within 0.2 eV of it, were then relaxed with their symmetry held in a large cell of 216 sites at the crystal's own lattice, which chose between them. The resistivity is that of a lone defect in the infinite metal, to all orders in the large cell's self-consistent potential (on 4×4×4 k-points), and is averaged over its equivalent sites and orientations. One at.% is one defect for each 100 of the crystal's atoms. PBEsol, RPBE and LAK take the same structure, scaled to their own volume of the crystal. It's the cold, dilute limit, with no phonons, clusters or Kondo effect, and with no spin–orbit coupling unless that is named.", "our tests": "In our r²SCAN tests on about ten symmetric defects in six good metals, a denser mesh or a smearing of 0.04 eV changed the resistivity by at most 2%, and a cell of half the size by at most 4% (or 5% for one very weak scatterer). On 28 impurities' places, about twice as many fresh starts of the same kinds found nothing lower by more than about 0.01 eV, but other kinds of start often did. The functionals' spread is no bound on the error. Where H, B, C, N, O, F, P, S, Cl or Ar stands for a host atom, it was also searched from farther off that site. That found a lower form or pair at about one site in five, as their records say. Other guests had that search only in a few roomy hosts. About 600 of the searched sites also had a wider search in VASP, which led to a still lower form or pair at about 4% of them, so some of the rest probably have one too.", "lab check": "This method passed its lab check on elemental metals. The main method differed from the measured residual resistivities of 67 solutes and vacancies, in 12 elemental metals, by 30% on average, where our limit for passing is 35%. The 6 vacancies were off by a factor of 1.6 on average (5 too high), and the 12 solutes in cobalt by a factor of 1.6 on average (11 too low). The worst was a magnetic solute, too low by a factor of 4.9 in r²SCAN, but within a quarter in three other functionals. The main method differed from 6 less certain values, among them Ru's only two, by a factor of 2.3 on average. We found no measurement for Rh, Ir or a compound.", "host": {"formula": "Nb", "structure": "bcc", "space group": "Im-3m (229)", "a, b and c in r²SCAN, Å": [3.304, 3.304, 3.304]}, "defects": [{"defect": "Rh on the Nb site", "the added resistivity in the dilute limit, in µΩ·cm per at.%, as a mean over directions": {"r²SCAN": 1.94, "PBEsol": 1.88, "RPBE": 1.94, "LAK": 2.06}, "the methods' range, as % of their mean": 9, "that resistivity from the small cell, in r²SCAN": {"relaxed": 1.99, "with the host's atoms left on their sites": 1.78}, "the relaxed defect, in r²SCAN": {"nearest atoms' distances from it, Å (and those of their sites in the perfect crystal)": ["8 Nb at 2.83 (2.86)", "6 Nb at 3.30 (3.30)"], "largest move of a host atom, Å": 0.03, "swelling of the crystal at a fixed number of sites, Å³, from the stress": -5.7, "Bader charge, e": -1.51}, "search": {"starts": 1}}], "series": ["The resistivity of Rh in place of an atom in conductors for wiring", "The resistivity of foreign atoms on the Nb site of Nb"], "structures, in r²SCAN": {"crystal": {"primitive vectors, Å": [[-1.6522, 1.6522, 1.6522], [1.6522, -1.6522, 1.6522], [1.6522, 1.6522, -1.6522]], "atoms, Å": ["Nb 0 0 0"], "supercell, in primitive vectors": [[6, 0, 0], [0, 6, 0], [0, 0, 6]]}, "Rh on the Nb site": {"place in the crystal, Å": [0.0, 0.0, 0.0], "nearest atoms, from there": ["Rh 0 0 0", "Nb 1.633 1.633 -1.633", "Nb -1.633 -1.633 1.633", "Nb 1.633 -1.633 1.633", "Nb -1.633 1.633 -1.633", "Nb -1.633 1.633 1.633", "Nb 1.633 1.633 1.633", "Nb 1.633 -1.633 -1.633", "Nb -1.633 -1.633 -1.633", "Nb 3.296 0 0", "Nb -3.296 0 0", "Nb 0 3.296 0", "Nb 0 0 3.296", "Nb 0 -3.296 0", "Nb 0 0 -3.296", "Nb 0 -3.294 3.294", "Nb 0 3.294 -3.294", "Nb -3.294 0 3.294", "Nb 3.294 3.294 0", "Nb 3.294 0 3.294", "Nb -3.294 3.294 0", "Nb 0 3.294 3.294", "Nb 0 -3.294 -3.294", "Nb 3.294 0 -3.294", "Nb 3.294 -3.294 0", "Nb -3.294 0 -3.294", "Nb -3.294 -3.294 0"]}}, "run_times": ["r²SCAN relaxation of the perfect crystal in our DFT code (1 atoms): 4 s on 8 vCPUs (AMD EPYC).", "r²SCAN relaxations from several starts, without symmetry, in our DFT code (64 atoms): 1,026 s on 16 vCPUs (AMD EPYC 9755).", "r²SCAN search for lower electronic states in our DFT code (64 atoms): 687 s on 16 vCPUs (AMD EPYC 9755).", "PBEsol stresses of the perfect crystal, for its volume, in our DFT code (1 atoms): 7 s on 8 vCPUs (AMD EPYC).", "PBEsol search for lower electronic states in our DFT code (64 atoms): 283 s on 16 vCPUs (AMD EPYC 9755).", "RPBE stresses of the perfect crystal, for its volume, in our DFT code (1 atoms): 7 s on 8 vCPUs (AMD EPYC).", "RPBE search for lower electronic states in our DFT code (64 atoms): 583 s on 16 vCPUs (Intel Xeon).", "r²SCAN relaxation in our DFT code (216 atoms): 455 s on 16 vCPUs (AMD EPYC 9755).", "r²SCAN residual resistivity in our DFT code, 3 runs (64 to 216 atoms): 63 to 587 s each on 16 vCPUs (AMD EPYC, Intel Xeon).", "PBEsol residual resistivity in our DFT code (216 atoms): 382 s on 16 vCPUs (AMD EPYC).", "RPBE residual resistivity in our DFT code (216 atoms): 669 s on 16 vCPUs (Intel Xeon).", "LAK stresses of the perfect crystal, for its volume, in our DFT code (1 atoms): 10 s on 8 vCPUs (AMD EPYC).", "LAK residual resistivity in our DFT code (216 atoms): 411 s on 16 vCPUs (AMD EPYC).", "r²SCAN single point on the perfect supercell in our DFT code, 2 runs (64 to 216 atoms): 40 to 60 s each on 16 vCPUs (AMD EPYC, Intel Xeon).", "PBEsol single point on the perfect supercell in our DFT code (216 atoms): 57 s on 16 vCPUs (AMD EPYC).", "RPBE single point on the perfect supercell in our DFT code (216 atoms): 57 s on 16 vCPUs (AMD EPYC).", "r²SCAN stresses of the perfect crystal, for its volume, in our DFT code (1 atoms): 8 s on 8 vCPUs (AMD EPYC)."]}